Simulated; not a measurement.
{"title": "H₂O breaking the Si–O back bond of (*NH)(*O)SiF₂, on amorphous Si₂N₂O with 1.7 NH₂, 3.4 OH and 3.4 NH per nm² (after 1 HF), at site 1", "sort": "cleavage of a back bond", "process": "chemical etching, by neutral molecules or atoms in a vacuum, with no ions, light or solvent", "equation": "(*NH)(*O)SiF₂ + H₂O(g) → (*NH)SiF₂(OH) + *OH", "notation": "A star marks an atom that is bound to the rest of the solid, a dot a dangling bond, and (g) one molecule or atom in the gas.", "surface": "amorphous Si₂N₂O with 1.7 NH₂, 3.4 OH and 3.4 NH per nm². On the reacting Si atom, F took the place of OH. The surface had already been through (*NH)₂(*O)SiF + HF(g) → (*NH)(*O)SiF₂ + *NH₂. Each earlier step gave the lowest such product that a search found, whatever its barrier. The values are those of this slab's site 1 alone, and a glass's other sites can differ widely, even with the same formula.", "molecules": ["H₂O, water"], "series": [{"series": "A molecule breaks one of a surface atom's bonds (the proton's relay: none; the surface: amorphous Si₂N₂O with 1.7 NH₂, 3.4 OH and 3.4 NH per nm²; the site: 1; the bond: to *O (a back bond); the atom's end groups: F₂; the atom's bonds to the solid: 2; the earlier steps: 1 × HF)", "what_changes": "the etchant", "here": "H₂O"}, {"series": "A molecule breaks one of a surface atom's bonds (the etchant: H₂O; the proton's relay: none; the surface: amorphous Si₂N₂O with 1.7 NH₂, 3.4 OH and 3.4 NH per nm²; the site: 1; the atom's end groups: F₂; the atom's bonds to the solid: 2; the earlier steps: 1 × HF; the kind of bond: one to the solid)", "what_changes": "the bond", "here": "to *O (a back bond)"}, {"series": "A molecule breaks one of a surface atom's bonds (the etchant: H₂O; the proton's relay: none; the atom's end groups: F₂; the atom's bonds to the solid: 2; the earlier steps: 1 × HF; the kind of bond: one to the solid)", "what_changes": "the surface and its site, and where an atom has unlike bonds the one that breaks", "here": "amorphous Si₂N₂O with 1.7 NH₂, 3.4 OH and 3.4 NH per nm²; site 1; (*NH)(*O)SiF₂; bond to *O (a back bond)"}, {"series": "A molecule breaks one of a surface atom's bonds (the etchant: H₂O; the proton's relay: none; the surface: amorphous Si₂N₂O with 1.7 NH₂, 3.4 OH and 3.4 NH per nm²; the site: 1; the atom's end groups at first: F; the kind of bond: one to the solid; the earlier steps' gas: HF)", "what_changes": "the number of earlier steps on that atom, and where an atom has unlike bonds the one that breaks", "here": "1, (*NH)(*O)SiF₂, bond to *O (a back bond)"}], "method": {"slab": "The slab was cut from a glass that learned NEP potentials quenched from the melt, and that r²SCAN+rVV10 relaxed to zero stress. Its lower part is held, and the cut bonds there are capped with H. The learned PET-MAD-S 1.6 annealed both the glass and the slab's top, and r²SCAN+rVV10 then chose among several forms. For this record DFT relaxed all but the 43 held atoms of the slab's 116 (Si₃₅N₃₈H₂₄O₁₇F₂), in a periodic cell of 10.92 by 10.79 Å at 90° (1.18 nm²) that is 25 Å high. The cell's sides and the held atoms' places were set beforehand, with our DFT code, another plane-wave PAW code.", "dft": "Plane-wave PAW DFT in VASP 6.6.1, with a cutoff of 500 eV, the Γ point alone, Gaussian smearing of 0.01 eV and a dipole correction. Each gas is one molecule in a box, at the same cutoff. The PAW datasets are VASP's F_GW_new, H_GW, N_GW_new, O_GW_new and Si, whose projectors are applied in real space on slabs. Structures were converged on r²SCAN+rVV10's own forces, to 0.03 eV/Å unless a doubt says otherwise, by our optimiser, in which a learned potential only chooses the next point. Each energy is then a single point from a fresh start, with its total moment held at a whole number. Where a closed shell on a slab had orbitals that polarise easily, or a narrow gap, a start with opposed moments was tried too, and a triplet if that won, if the gap was narrow or, in r²SCAN+rVV10, if one atom had filled and empty levels close together. A molecule with a small gap was tried at other total moments. Other methods began from r²SCAN+rVV10's moments, and on a slab kept an open shell's total. The lowest state is given, and that search can miss a lower one. The values in HSE06-D3(BJ), rev-vdW-DF2 and RPBE are such single points on r²SCAN+rVV10's structures, and not those methods' own minima or saddles. RPBE has no dispersion term, so can put a state that dispersion binds, as it does a large adsorbed molecule, far too high. Short launches in RPBE start each run, seed its spins, and print the charges of r²SCAN+rVV10's orbitals, which they then hold still. Their energies and forces, of which VASP can warn, aren't used. HSE06's exact exchange is on VASP's coarser grid (PRECFOCK = Fast), which by an estimate puts about 1% of such cases off by 0.02 to 0.05 eV, or over 10% of a small value.", "search": "Paths were searched with the potential PET-MAD (PET-MAD-S 1.6, learned from r²SCAN without spin), with D3(BJ) added. From 1 choice of reacting atoms it relaxed 179 poses with the bonds half made, tried to climb from 26 of them to saddles, and drove the bonds from 16 other starts, and found 31 paths, repeats included. 5 of the lowest paths were then tried in DFT. The record gives one that runs downhill from the gas if there is one, and otherwise the lowest, preferring those without side reactions. Each saddle has a negative curvature in DFT, and was followed down on both sides. A lower path, or another reaction altogether, may exist. Any barrier between the gas and the path's start wasn't searched for in DFT. Beside those counts, a second search from 32 new starts, with another learned potential, offered DFT two further paths. The lowest product was also sought by a second search, from new starts. Adsorbed forms were then sought again, by 114 relaxations on PET-MAD, this time also keeping those in which a proton passes to a base. DFT relaxed 1 of the new forms, which gave the adsorbed complex. DFT also relaxed an adsorbed form that an earlier search had met on this surface, for this step or another.", "zero_point_terms": "They are harmonic, from the vibrations of 10 atoms at and around the reacting bonds, with all the others held. DFT's are from central differences of 0.03 Å, which soften the turning of an X–H, so that a free H₂'s or HF's reads up to about 200i cm⁻¹. "}, "known_errors": ["Where 17 saddles from the same search were set against experiments, mostly for small molecules on silicon and metals, r²SCAN+rVV10's energy from the gas was off by 0.38 eV on average (70% of their mean size), and too low in 16. Against seven measured activation energies of eliminations from silanes, halodisilanes and germanes in the gas, r²SCAN+rVV10 with zero-point terms was off by 0.18 eV on average (8%), and missed our mark on the changes between like reactions (0.28 eV off, or about 100% of their mean size). On those molecules ωB97M-V (7%) and CCSD(T) (5%) met our marks. The highest step of one atom's removal didn't predict the measured activation energies of eight whole etches of Si and SiO₂, and missed our mark. Three of those, all by halogens or their atoms, had a stage for which no path to a stable product was found, and the other five were off by 0.8 eV on average (about 80%). These checks, and any counts of repeated searches, are from calculations in our DFT code, another code. The quickest 26 of 28 steps that were searched afresh in both codes had the same sort of outcome, though in one a search found only a part of the path. Their r²SCAN+rVV10 barriers and other energies differed by a mean 0.018 eV (under 2%), and by at most 0.05 eV but for two reaction energies (0.13 and 0.28 eV), whose searches probably found different products. The other 2 weren't compared.", "In a random 44 steps with a whole barrier, a harder search from another seed moved that by a mean 0.04 eV (3%), and lowered no highest saddle by over 0.05 eV, but in two it found only a barrier 0.3 or 0.5 eV (5 or 48%) higher. Of eight with a partial or stray path, it lowered one by 1.05 eV (75% of those barriers' mean). Of 11 with no barrier, it gave a saddle in one. ", "Energies are electronic ones, extrapolated to no smearing, with no zero-point, thermal or entropy terms and no spin–orbit coupling. They hold for this slab and coverage, and the slab's size wasn't varied for this case.", "A lower adsorbed form may still lie nearby. ", "A surface that earlier steps prepared may not be in its lowest form. "], "doubts": ["This is one patch of 1.2 nm² of one glass, whose sites differ from each other and from other patches'. Its top has tetrahedra that share an edge, which may be unusually reactive.", "Some of these results are doubtful; see the notes after them."], "reacting_bonds": {"mechanism_searched": "The reacting Si atom gains OH, and the O atom from which it parts gains H.", "site_and_mechanism": "directly", "bonds_to_form": ["Si82–O117", "O69–H118"], "bonds_to_break": ["O117–H118", "Si82–O69"]}, "outcome": "One saddle was found on the path.", "values": [{"quantity": "barrier", "definition": "The energy of the saddle less that of the adsorbed complex. The path itself starts 1.10 eV above the latter, and no barrier between those two was calculated.", "eV": {"r²SCAN+rVV10": 1.76, "HSE06-D3(BJ)": 1.88, "rev-vdW-DF2": 1.7, "RPBE": 1.99}, "agreement": "The slab's 3 methods with dispersion span 0.18 eV, or 10% of r²SCAN+rVV10's value.", "zero_point_term_to_add_eV": {"r²SCAN+rVV10": -0.1}}, {"quantity": "saddle's energy from the gas", "definition": "The energy of the saddle less that of the reactants apart. It's negative where the saddle lies below the gas's level.", "eV": {"r²SCAN+rVV10": 1.08, "HSE06-D3(BJ)": 1.22, "rev-vdW-DF2": 1.05, "RPBE": 1.74}, "agreement": "The slab's 3 methods with dispersion agree on the sign, and span 0.17 eV, or 16% of r²SCAN+rVV10's value. RPBE, without dispersion, has the same sign as r²SCAN+rVV10.", "zero_point_term_to_add_eV": {"r²SCAN+rVV10": 0.0}}, {"quantity": "reverse barrier", "definition": "The energy of the saddle less that of the path's end.", "eV": {"r²SCAN+rVV10": 1.04, "HSE06-D3(BJ)": 1.06, "rev-vdW-DF2": 0.97, "RPBE": 1.25}, "agreement": "The slab's 3 methods with dispersion span 0.09 eV, or 9% of r²SCAN+rVV10's value.", "zero_point_term_to_add_eV": {"r²SCAN+rVV10": -0.07}}, {"quantity": "adsorption energy", "definition": "The energy of the adsorbed complex less that of the reactants apart. It's negative where the gas binds, before it reacts. Only places near the reacting sites were searched.", "eV": {"r²SCAN+rVV10": -0.69, "HSE06-D3(BJ)": -0.66, "rev-vdW-DF2": -0.64, "RPBE": -0.25}, "agreement": "The slab's 3 methods with dispersion agree on the sign, and span 0.05 eV, or 7% of r²SCAN+rVV10's value. RPBE, without dispersion, has the same sign as r²SCAN+rVV10.", "zero_point_term_to_add_eV": {"r²SCAN+rVV10": 0.1}}, {"quantity": "reaction energy", "definition": "The energy of the path's end less that of the reactants apart. It's negative where the step releases energy. The product is the minimum in which this path ends, and may not be the lowest.", "eV": {"r²SCAN+rVV10": 0.03, "HSE06-D3(BJ)": 0.16, "rev-vdW-DF2": 0.08, "RPBE": 0.49}, "agreement": "The slab's 3 methods with dispersion agree on the sign, and span 0.13 eV.", "zero_point_term_to_add_eV": {"r²SCAN+rVV10": 0.07}}, {"quantity": "reaction energy to the lowest product found", "definition": "The same equation's energy, to the lowest product of a separate search over sites and conformers, which a learned potential proposed and DFT relaxed. No path to that product was calculated. This case's series take this value. Its route or site: directly. In it O69 is bonded to H118 and Si64; Si82 is bonded to F115, F114, O117 and N85; O117 is bonded to H119 and Si82; H118 is bonded to O69.", "eV": {"r²SCAN+rVV10": -0.45, "HSE06-D3(BJ)": -0.42, "rev-vdW-DF2": -0.47, "RPBE": -0.46}, "agreement": "The slab's 3 methods with dispersion agree on the sign, and span 0.05 eV, or 11% of r²SCAN+rVV10's value. RPBE, without dispersion, has the same sign as r²SCAN+rVV10."}], "rate_constants": {"about": "log₁₀ of rates in s⁻¹ over one saddle at one site, by harmonic transition-state theory. Each takes its method's energies, and r²SCAN+rVV10's quantum vibrations of the atoms that the zero-point terms cover, with those under 50 cm⁻¹ raised to that. The spread is that of the methods with dispersion. It isn't the whole error, since tunnelling, other paths, anharmonic motion and the other atoms' entropy are left out. None is given where a barrier is too low for the theory, or from a molecule that the method binds by under 3kT. They haven't been checked against measurements, and aren't rates of growth or etching.", "tables": [{"of": "From the gas over the saddle. It's for a free site and an ideal gas at 1 Torr, and holds while adsorbed molecules mostly desorb again. None is given where they would mostly fill the site.", "rates": [{"celsius": 25, "log10_per_second": {"r²SCAN+rVV10": -15.9, "HSE06-D3(BJ)": -18.4, "rev-vdW-DF2": -15.5, "RPBE": -27.2}, "spread_in_decades": 2.9}, {"celsius": 250, "log10_per_second": {"r²SCAN+rVV10": -8.4, "HSE06-D3(BJ)": -9.8, "rev-vdW-DF2": -8.2, "RPBE": -14.9}, "spread_in_decades": 1.6}, {"celsius": 600, "log10_per_second": {"r²SCAN+rVV10": -4.4, "HSE06-D3(BJ)": -5.2, "rev-vdW-DF2": -4.2, "RPBE": -8.2}, "spread_in_decades": 1.0}]}, {"of": "From the adsorbed complex over the saddle. The molecule can desorb instead, so this doesn't rank gases by how readily they react.", "rates": [{"celsius": 25, "log10_per_second": {"r²SCAN+rVV10": -15.8, "HSE06-D3(BJ)": -17.9, "rev-vdW-DF2": -14.7, "RPBE": -19.7}, "spread_in_decades": 3.2}, {"celsius": 250, "log10_per_second": {"r²SCAN+rVV10": -3.9, "HSE06-D3(BJ)": -5.0, "rev-vdW-DF2": -3.2, "RPBE": -6.1}, "spread_in_decades": 1.8}, {"celsius": 600, "log10_per_second": {"r²SCAN+rVV10": 2.4, "HSE06-D3(BJ)": 1.8, "rev-vdW-DF2": 2.8, "RPBE": null}, "spread_in_decades": 1.0}]}, {"of": "Backwards from the path's end over the saddle.", "rates": [{"celsius": 25, "log10_per_second": {"r²SCAN+rVV10": -4.3, "HSE06-D3(BJ)": -4.5, "rev-vdW-DF2": -3.0, "RPBE": -7.8}, "spread_in_decades": 1.5}, {"celsius": 250, "log10_per_second": {"r²SCAN+rVV10": 2.6, "HSE06-D3(BJ)": 2.5, "rev-vdW-DF2": 3.4, "RPBE": 0.6}, "spread_in_decades": 0.9}, {"celsius": 600, "log10_per_second": {"r²SCAN+rVV10": 6.3, "HSE06-D3(BJ)": 6.2, "rev-vdW-DF2": 6.7, "RPBE": 5.0}, "spread_in_decades": 0.5}]}]}, "states": {"about": "All of these are r²SCAN+rVV10's, unless a key names another method. An atom's number is its place in the cell, and a bonded neighbour is any atom within about 1.3 times the sum of the covalent radii, which at a saddle can be a mere contact. Energies count from the surface before the step, with any arriving gas far away. An imaginary wavenumber is from DFT's curvature along a direction that the optimiser's model gave, so its size is roughly a lower limit. Stiff vibrations are the harmonic ones above 1300 cm⁻¹, of the atoms around the reacting bonds alone. A slab's gap and edges are those of the whole thin slab at its k-points, surface states and underside included, so they aren't the material's own. Where a molecule has no bound empty level, its LUMO is a state of its box. The dipole is the whole cell's, and is positive where its positive end is on top. Bader's charges are from VASP's smooth valence density, in basins that critic2 found, and in tests lay up to 0.23 e from those of our DFT code (about 6% of Si's, and 10% of H's). ", "in_order": [{"state": "the surface before the step", "is": "a minimum", "lengths_Å": {"Si82–O69": 1.62}, "stiff_vibrations_per_cm": [3520], "bonded_neighbours_Å": {"O69": "Si82 1.62, Si64 1.62", "Si82": "F115 1.58, F114 1.60, O69 1.62, N85 1.68"}, "bader_charges_e": {"O69": -1.63, "Si82": 3.23}, "gap_eV": {"r²SCAN+rVV10": 4.4, "HSE06-D3(BJ)": 5.14}, "band_edges_from_the_vacuum_eV": {"r²SCAN+rVV10": {"highest_filled": -5.5, "lowest_empty": -1.1}, "HSE06-D3(BJ)": {"highest_filled": -6.16, "lowest_empty": -1.03}}, "dipole_e_Å": -0.05, "angles_deg": {"Si82–O69–Si64": 124}}, {"state": "the arriving gas", "is": "a molecule of H₂O", "lengths_Å": {"O117–H118": 0.96}, "stiff_vibrations_per_cm": [1629, 3778, 3882], "bonded_neighbours_Å": {"O117": "H118 0.96, H119 0.96", "H118": "O117 0.96"}, "bader_charges_e": {"O117": -1.25, "H118": 0.62}, "homo_lumo_gap_eV": {"r²SCAN+rVV10": 7.19, "HSE06-D3(BJ)": 7.95}}, {"state": "the adsorbed complex", "is": "a minimum off the path, the lowest that was found with the gas whole, which may lie at another site", "energy_eV": -0.69, "lengths_Å": {"O117–H118": 0.99, "H118–O102": 1.66, "O117–H105": 1.8}, "stiff_vibrations_per_cm": [1643, 3244, 3534, 3828], "bonded_neighbours_Å": {"O102": "H103 0.99, Si73 1.66", "H105": "O104 0.98", "O117": "H119 0.96, H118 0.99", "H118": "O117 0.99"}, "bader_charges_e": {"O102": -1.51, "H105": 0.68, "O117": -1.3, "H118": 0.68, "sum over the atoms from the gas": 0.0}, "gap_eV": {"r²SCAN+rVV10": 4.39, "HSE06-D3(BJ)": 5.07}, "dipole_e_Å": 0.08}, {"state": "the path's start", "is": "a minimum", "energy_eV": 0.42, "lengths_Å": {"Si82–O117": 1.8, "O69–H118": 2.41, "O117–H118": 1.02, "Si82–O69": 1.73}}, {"state": "the saddle", "is": "a saddle", "energy_eV": 1.08, "lengths_Å": {"Si82–O117": 1.71, "O69–H118": 1.31, "O117–H118": 1.15, "Si82–O69": 2.01}, "angles_deg": {"H118–O117–Si82": 88, "O69–Si82–O117": 72, "O117–H118–O69": 128, "Si82–O69–H118": 71}, "imaginary_wavenumber_per_cm": 1063, "stiff_vibrations_per_cm": [1306, 2011, 3096, 3467], "bonded_neighbours_Å": {"O69": "Si64 1.63, Si82 2.01", "Si82": "F115 1.59, F114 1.63, N85 1.70, O117 1.71, O69 2.01", "O117": "H119 1.00, H118 1.15, Si82 1.71", "H118": "O117 1.15"}, "bader_charges_e": {"O69": -1.53, "Si82": 3.24, "O117": -1.48, "H118": 0.66, "sum over the atoms from the gas": -0.12}, "gap_eV": {"r²SCAN+rVV10": 4.41, "HSE06-D3(BJ)": 5.17}, "dipole_e_Å": -0.22}, {"state": "the path's end", "is": "a minimum", "energy_eV": 0.03, "lengths_Å": {"Si82–O117": 1.61, "O69–H118": 0.97, "O117–H118": 2.65, "Si82–O69": 2.79}, "stiff_vibrations_per_cm": [1331, 3419, 3660, 3671], "bonded_neighbours_Å": {"O69": "H118 0.97, Si64 1.63", "Si82": "F115 1.58, F114 1.60, O117 1.61, N85 1.70", "O117": "H119 0.97, Si82 1.61", "H118": "O69 0.97"}, "bader_charges_e": {"O69": -1.46, "Si82": 3.23, "O117": -1.49, "H118": 0.66, "sum over the atoms from the gas": -0.16}, "gap_eV": {"r²SCAN+rVV10": 4.43, "HSE06-D3(BJ)": 5.2}, "dipole_e_Å": -0.23}]}, "structures": {"about": "Positions in Å of the reacting groups and the atoms that hold them, with the vacuum along +z. The minima and saddles are r²SCAN+rVV10's. The slab is periodic in its plane, so two bonded atoms may be printed a cell apart.", "the path's start": "Si64 3.74 3.42 13.66; O69 3.39 4.88 14.26; Si82 3.26 5.17 15.96; N85 2.36 6.62 15.86; F114 3.56 5.36 17.60; F115 2.52 3.77 16.28; O117 5.04 5.39 15.87; H118 5.51 5.74 15.04; H119 5.56 5.58 16.67", "the saddle": "Si64 3.76 3.42 13.69; O69 3.59 4.92 14.31; Si82 3.24 5.23 16.27; N85 2.33 6.63 15.92; F114 3.38 5.48 17.87; F115 2.56 3.80 16.38; O117 4.93 5.33 16.02; H118 4.73 5.21 14.89; H119 5.78 5.42 16.52", "the path's end": "Si64 3.72 3.42 13.62; O69 3.44 4.99 13.97; Si82 3.28 5.50 16.71; N85 2.31 6.72 16.04; F114 3.22 5.80 18.27; F115 2.66 4.05 16.58; O117 4.83 5.49 16.28; H118 4.19 5.55 13.71; H119 5.59 5.56 16.88"}, "notes_on_the_results": {"doubts": ["The path's start lies 1.10 eV above the adsorbed complex. No path up to it was converged, so a higher saddle may lie there."]}, "run_times": ["r²SCAN+rVV10 relaxation in VASP, with the learned potential PET-MAD choosing the steps (114 atoms): 455 s on 16 vCPUs (AMD EPYC).", "r²SCAN+rVV10 single point in VASP, after a rough start in RPBE, 19 runs (114 to 119 atoms): 161 to 334 s each on 32 vCPUs (AMD EPYC, Intel Xeon).", "search for the lowest product with the learned potential PET-MAD and D3(BJ), 2 runs (116 to 119 atoms): 343 to 592 s each on 16 vCPUs (AMD EPYC, Intel Xeon).", "r²SCAN+rVV10 relaxation in VASP, with the learned potential PET-MAD choosing the steps, 16 runs (114 to 119 atoms): 181 to 851 s each on 32 vCPUs (AMD EPYC, Intel Xeon).", "r²SCAN+rVV10 relaxation of a molecule in VASP, with the learned potential PET-MAD choosing the steps, 2 runs (2 to 3 atoms): 79 to 112 s each on 8 vCPUs (AMD EPYC).", "r²SCAN+rVV10 single point of a molecule in VASP, after a rough start in RPBE, 2 runs (2 to 3 atoms): 91 to 94 s each on 8 vCPUs (AMD EPYC).", "relaxations with the learned potential PET-MAD and D3(BJ) (116 atoms): 571 s on 8 vCPUs (AMD EPYC).", "search for the step's paths with the learned potential PET-MAD and D3(BJ) (119 atoms): 4,348 s on 16 vCPUs (AMD EPYC).", "starts for a second search with the learned potential PET-MAD and D3(BJ) (119 atoms): 559 s on 8 vCPUs (AMD EPYC).", "searches for saddles and their ends with a learned potential, and not DFT (119 atoms): 97 s on one shared H100.", "single points on a second search's paths with the learned potential PET-MAD and D3(BJ) (119 atoms): 142 s on 4 vCPUs (AMD EPYC).", "r²SCAN+rVV10 search for saddles and their ends in VASP, with the learned potential PET-MAD choosing the steps (119 atoms): 4,346 s on 32 vCPUs (AMD EPYC).", "first guesses at the step's saddles with the learned potential PET-MAD and D3(BJ) (119 atoms): 547 s on 16 vCPUs (AMD EPYC).", "relaxations with a learned potential, and not DFT (119 atoms): 75 s on one shared H100.", "checks of the proposed structures with the learned potential PET-MAD and D3(BJ) (119 atoms): 26 s on 8 vCPUs (AMD EPYC).", "rev-vdW-DF2 single point in VASP, after a rough start in RPBE, 6 runs (116 to 119 atoms): 126 to 187 s each on 16 vCPUs (AMD EPYC, Intel Xeon).", "RPBE single point in VASP, after a rough start in RPBE, 6 runs (116 to 119 atoms): 116 to 154 s each on 16 vCPUs (AMD EPYC, Intel Xeon).", "HSE06-D3(BJ) single point in VASP, after a rough start in RPBE, 6 runs (116 to 119 atoms): 215 to 421 s each on 32 vCPUs (AMD EPYC).", "rev-vdW-DF2 single point of a molecule in VASP, after a rough start in RPBE (3 atoms): 38 s on 8 vCPUs (Intel Xeon).", "RPBE single point of a molecule in VASP, after a rough start in RPBE (3 atoms): 19 s on 8 vCPUs (Intel Xeon).", "HSE06-D3(BJ) single point of a molecule in VASP, after a rough start in RPBE (3 atoms): 25 s on 8 vCPUs (Intel Xeon).", "r²SCAN+rVV10 force constants by finite differences in VASP, 5 runs (116 to 119 atoms): 2,374 to 3,209 s each on 32 vCPUs (AMD EPYC, Intel Xeon).", "r²SCAN+rVV10 force constants by finite differences in VASP (3 atoms): 425 s on 8 vCPUs (Intel Xeon).", "search for adsorbed complexes with the learned potential PET-MAD and D3(BJ) (119 atoms): 1,051 s on 16 vCPUs (AMD EPYC)."]}